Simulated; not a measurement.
{"formula": "Cr2Ni3B6", "space_group": "Amm2", "property": "Bader charges", "method": {"name": "r²SCAN, with Bader's analysis of the density", "program": "our DFT code", "known_error": "In our tests on over 100 crystals, our DFT code's and VASP's mean charges of an element differed by 0.01 e in the median, and by about 0.3 e at most, in perchlorates, where our DFT code's match a calculation with all the electrons."}, "notes": ["Sites are numbered by element in the order of the structure's list, and are given only where an element's atoms differ by 0.05 e or more.", "A Bader charge is not an oxidation state: in a salt it's usually smaller, and in an alloy it also counts how the atoms share the space.", "Our own script averages the atoms' charges, and gives any maximum of the density on a bond between two like atoms of a non-metal or metalloid to those atoms.", "Electrons between the atoms, as in an electride, count as an atom's unless the density has a maximum there.", "The remaining notes are on the crystal's structure and ground state.", "r²SCAN puts the magnetic metals Cr, Fe and Co too low in energy beside many of their compounds, so one that has been made can seem unstable, most of all where that element is among its competing phases.", "r²SCAN can give a metal moments that are too large, or that the real one lacks, and can choose the wrong order."], "values": {"mean_charges_e": {"Cr": 0.99, "Ni": 0.25, "B": -0.46}, "charges_of_unlike_sites_e": {"Cr1": 1.08, "Cr2": 0.9, "Ni1": 0.26, "Ni2": 0.28, "Ni3": 0.21, "B1": -0.37, "B2": -0.29, "B3": -0.31, "B4": -0.66, "B5": -0.5, "B6": -0.61}, "mean_basin_volumes_Å3": {"Cr": 8.2, "Ni": 9.0, "B": 7.2}}, "structure": {"cell": {"a": 2.943, "b": 2.948, "c": 19.93}, "sites": [["Cr", "2a", 0, 0, 0], ["Cr", "2a", 0, 0, 0.3828], ["Ni", "2a", 0, 0, 0.6189], ["Ni", "2b", 0.5, 0, 0.1945], ["Ni", "2b", 0.5, 0, 0.8003], ["B", "2a", 0, 0, 0.2749], ["B", "2a", 0, 0, 0.7237], ["B", "2b", 0.5, 0, 0.09], ["B", "2b", 0.5, 0, 0.4573], ["B", "2b", 0.5, 0, 0.5439], ["B", "2b", 0.5, 0, 0.9084]], "relaxed_in": "r²SCAN", "starting_structure": "a calculated one from the Materials Project"}, "ground_state": {"method": "r²SCAN", "program": "our DFT code", "energy_above_hull_meV_per_atom": 36, "magnetic_order": "ferrimagnetic"}, "run_times": {"this_property": ["Our DFT code, r²SCAN single point with Bader charges (22 atoms, 810 k-points, spin-polarised): 8.5 min on 16 vCPUs (AMD EPYC)."]}}